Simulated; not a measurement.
{"film": "amorphous InGaZnO₄", "defect": "one added H", "method": "Plane-wave PAW DFT in VASP 6.6.1, with the potentials In_d, Ga_d_GW, Zn, O and H, at 450 eV, in a periodic amorphous cell of about 72 metal atoms, made self-consistent at the one k-point (¼, ¼, ¼). Each run begins with a rough one in PBEsol, which in a charged cell gives a BRMIX warning, as it starts from neutral atoms. Every run is a single point at a structure that r²SCAN relaxed in our DFT code, in a cell that a learned potential had quenched. A defect's structure is a minimum from a search about one site. It needn't be the lowest there, nor its charge the stable one. The cell has one defect for about 100 O, and a uniform background cancels any charge. Its O are matched to the perfect film's by the least movement, which also names any vacant site, and a distance from the defect is from the nearest of that site and its H. r²SCAN and LAK are meta-GGAs, and HSE06 is a screened hybrid. A quadrupole coupling, as NMR sees it, is C_Q = eQV_zz/h, where V_zz is the largest principal value in size of the electric field gradient at the nucleus, with the atoms at rest and no spin. η is that tensor's asymmetry, from 0 to 1, and near 1 the sign of C_Q means little. Q is 2.85783 for ²H, −25.58 for ¹⁷O, 772 for ¹¹⁵In, 107 for ⁷¹Ga and 122 for ⁶⁷Zn, in mb (Pyykkö, Mol. Phys. 116, 1328, 2018), the last good to 8%. The cores are frozen, so their polarisation is left out. The atoms described are any H, any hydroxyl's O, the nearest metal to any H on metal and, where electrons are trapped, the nearby metal or pair of metals whose spheres gain most s electrons in r²SCAN. Beside an H, those must also match the metals that hold the electrons in our DFT code. If that leaves no O or no metal, the most changed one is added, which is that within 4 Å whose 1s level the defect moves most, up or down. In, Ga and Zn count as bonded to O within 2.65, 2.35 and 2.5 Å, and to H within 2.45, 2.2 and 2.25, and H to O within 1.3.", "film's_making": "The film is modelled by 8 cubic, periodic and stoichiometric cells of 168 atoms, with no surface and no hydrogen of their own. A learned potential cooled each from a melt, at 10 K/ps from 1,900 to 700 K, at no pressure. r²SCAN relaxed the cells to zero pressure, though a cube keeps a shear stress of about 1 GPa, and aged them: it put a vacancy (neutral, and +2) or a proton at each O, or a hydride beside each metal atom, relaxed, undid that and relaxed again, and kept any form that was over 0.04 eV lower with no O–O or metal–metal bond. A wider search can still find lower ones. A sputtered or ALD film isn't made so, and its structure may differ.", "known_errors": "Against PySCF's r²SCAN with all electrons in 11 small molecules, the gradients at In, Ga and Zn were on average 10 to 12% too small with the usual potentials, and 2 to 4% with semicore ones, which free the next s and p shells. With either they were about 4% too small at O, and 3% too large at H. In four cells of amorphous InGaZnO₄, semicore potentials raised In's by 10%, Ga's by 9% and Zn's by 4%. No value here is corrected for that. In five defects' cells with the usual potentials, a cutoff of 600 eV or four k-points moved an element's in r²SCAN by under 1% on average. No larger cell was tried, and no second code has repeated a film.", "lab_check": "Against seven measured couplings of Zn, Ga and O in crystalline oxides and hydroxides, r²SCAN's median miss was 20%, which misses our bar of 15%, LAK's 20% and HSE06's 18%. r²SCAN's were 20 to 26% too small at three Ga, 43% at the one Zn, and up to 17% too large at three O. With semicore potentials, which we tried afterwards, its median miss was 18%. We found none at In or H, or in a film.", "series": "Quadrupole couplings: added H atoms in amorphous InGaZnO₄", "cell": {"name": "cell 1, site 98", "atoms_with_no_defect": "In24 Ga24 Zn24 O96", "side_Å": 12.93, "film's_density_g/cm³": 5.84}, "charge": "−1", "hydrogen_is": "H on metal", "atoms_within_4_Å_of_the_defect_or_described_below,_by_their_numbers_in_this_cell,_xyz_in_Å": "H 168: 0.00 0.00 0.00; Ga 42: -1.28 -0.83 -0.22; Zn 63: 0.79 0.04 -2.15; O 112: 1.80 -0.51 1.59; Ga 35: 0.55 2.44 -0.07; O 126: 1.50 -1.57 -1.31; O 78: 1.63 1.55 -1.21; O 159: -0.65 2.14 1.25; O 166: -1.11 -0.27 -2.36; O 98: -1.32 -1.46 1.77; O 163: -2.86 0.19 -0.29; Ga 39: 2.56 -1.40 0.14; Zn 59: 0.35 -1.13 2.72; O 113: -1.98 -2.52 -0.66; Ga 41: -1.37 1.55 2.79; O 72: -0.90 3.21 -1.03; In 3: -2.48 1.35 -2.07; O 151: -0.30 0.48 3.85", "about_this_form": ["This form is a minimum in r²SCAN, but not in HSE06. Relaxing it in HSE06 in our DFT code led to another structure, with a move of 0.8 Å and a formation energy about 0.4 eV lower. All values here, HSE06's included, are at r²SCAN's structure.", "This form came from a search for H on metal, which usually isn't the lowest at this charge: in r²SCAN a hydroxyl beside a metal–metal bond is often lower."], "nuclei": [{"nucleus": "²H of atom 168", "is": "an H on metal", "neighbours_(and_how_many_O_each_metal_has)": "Ga at 1.54 Å (4 O); nearest O at 2.46 and 2.53 Å", "C_Q_MHz": {"r²SCAN": 0.079, "LAK": 0.082, "HSE06": 0.08}, "η": {"r²SCAN": 0.06, "LAK": 0.06, "HSE06": 0.06}}, {"nucleus": "¹⁷O of atom 113", "is": "the most changed O within 4 Å", "neighbours_(and_how_many_O_each_metal_has)": "Ga at 1.84 Å (4 O), Ga at 1.88 Å (4 O), In at 2.29 Å (6 O), Zn at 2.39 Å (5 O)", "from_the_defect_Å": 3.27, "in_the_perfect_film": "Ga at 1.84 Å (4 O), Ga at 2.09 Å (5 O), Zn at 2.25 Å (5 O), In at 2.25 Å (6 O)", "moved_from_there_Å": 0.11, "in_the_perfect_film_in_r²SCAN": {"C_Q_MHz": -3.41, "η": 0.65}, "C_Q_MHz": {"r²SCAN": -3.56, "LAK": -3.36, "HSE06": -3.72}, "η": {"r²SCAN": 0.89, "LAK": 0.89, "HSE06": 0.91}}, {"nucleus": "⁷¹Ga of atom 42", "is": "the nearest metal to an H on metal", "neighbours": "O at 1.88, 1.89, 2.08 and 2.22 Å; H at 1.54 Å; nearest metal Zn at 2.90 Å", "from_the_defect_Å": 1.54, "in_the_perfect_film": "O at 1.86, 1.88, 1.89, 2.09 and 2.11 Å; nearest metal Zn at 2.96 Å", "moved_from_there_Å": 0.29, "in_the_perfect_film_in_r²SCAN": {"C_Q_MHz": -26.6, "η": 0.21}, "C_Q_MHz": {"r²SCAN": -36.6, "LAK": -37.0, "HSE06": -37.7}, "η": {"r²SCAN": 0.4, "LAK": 0.41, "HSE06": 0.41}}], "other_atoms_within_4_Å": {"columns": "the atom (and its neighbours), its distance from the defect in Å, C_Q in MHz in the perfect film in r²SCAN, the same here in r²SCAN, LAK and HSE06, and η here in r²SCAN", "rows": ["Zn 63 (4 O) 2.29 -11.8 12.8 12.9 12.8 0.31", "O 112 (InGaZn) 2.46 5.22 5.17 4.82 5.41 0.12", "Ga 35 (4 O) 2.50 14.3 -23.3 -23.5 -24.3 0.56", "O 126 (GaZn2) 2.53 3.90 4.52 -4.15 4.71 0.95", "O 78 (InGaZn) 2.55 -4.50 5.07 4.70 5.30 0.80", "O 159 (InGa2, was Ga3) 2.56 6.05 5.49 5.16 5.70 0.72", "O 166 (InGaZn2, was InGaZn) 2.62 4.49 1.86 1.74 2.00 0.42", "O 98 (InGa2Zn, was InGaZn) 2.64 -3.04 -0.94 -0.88 -1.03 0.85", "O 163 (In2GaZn) 2.88 -1.84 2.92 2.74 3.06 0.50", "Ga 39 (4 O) 2.92 13.0 -14.2 -14.2 -14.9 0.83", "Zn 59 (4 O) 2.97 15.3 15.1 15.4 15.6 0.49", "Ga 41 (4 O) 3.48 -8.0 -12.0 -11.9 -12.6 0.55", "O 72 (In2Ga) 3.48 4.20 1.79 1.60 1.95 0.39", "In 3 (5 O) 3.50 -161 206 204 217 0.57", "O 151 (In2GaZn) 3.89 1.75 1.82 1.81 1.86 0.89"]}, "run_times": ["r²SCAN ground state, with core levels and field gradients, in VASP, 2 runs (168 to 169 atoms): 499 to 577 s each on 16 vCPUs (AMD EPYC, Intel Xeon).", "LAK ground state, with core levels and field gradients, in VASP (169 atoms): 686 s on 16 vCPUs (Intel Xeon).", "HSE06 ground state, with core levels and field gradients, in VASP (169 atoms): 3,299 s on 16 vCPUs (AMD EPYC)."]}